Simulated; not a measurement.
{"formula": "MoNiP2", "space_group": "P6_3/mmc", "property": "surface energy and work function", "of": {"face": "(1 0 -1 4)", "termination": "P, with P at 0.21 Å and Mo2Ni2 at 0.44 Å beneath it as cut"}, "method": {"name": "r²SCAN on a slab", "program": "dft", "known_error": "In our r²SCAN tests, work functions were 0.2 eV too low on average and up to 0.7 (37 faces of 16 crystals), and five elements' mean surface energies within 21% of measurement; compounds' are untested."}, "notes": ["The slab has no spin, so any moment that Ni would take up at the face is left out.", "The surface stress is rough: in our test on one face of a metal, it went from 0.8 to 1.9 N/m with the mesh and the thickness.", "The cut breaks 11.2 Mo–P (2.46 Å), 11.2 Ni–P (2.29 Å), 7.5 Mo–Mo (3.33 Å) and 7.5 Mo–Ni (2.78 Å) bonds per nm², for the two new faces together.", "The slab is bare and stoichiometric. A learned potential (PET-OMat) chose its cut and starting positions, from which r²SCAN relaxed it. A reconstruction may have been missed, and no other thickness was tried."], "structure": {"cell": {"a": 3.331, "c": 11.133}, "sites": [["Mo", "2b", 0, 0, 0.25], ["Ni", "2a", 0, 0, 0], ["P", "4f", "1/3", "2/3", 0.112]], "relaxed_in": "r²SCAN", "starting_structure": "a calculated one from the Materials Project", "slab": {"atoms": 48, "thickness_A": 12.0, "surface_cell": {"a": 3.33, "b": 16.04, "gamma": 90.0}}}, "values": {"surface_energy_J_per_m2": 1.61, "work_function_eV": 4.97, "tensile_surface_stress_averaged_over_directions_N_per_m": 3.7, "outer_atoms_move_out_from_slab_middle_A": {"P": -0.01}}, "ground_state": {"method": "r²SCAN", "program": "dft", "energy_above_hull_meV_per_atom": 0, "magnetic_order": "none"}, "run_times": {"this_property": ["The learned potential PET-OMat, first guess at the structure, which DFT may not use (8 atoms): 8 s on 4 vCPUs (AMD EPYC).", "The learned potential PET-OMat, screening and relaxations of candidate slabs, 3 runs (at most 112 atoms): from 17 s (1 face) to 3.0 min (14 faces) on 16 vCPUs (AMD EPYC), summing to 3.8 min.", "r²SCAN relaxation in a fixed cell, 3 runs (cell with vacuum): from 11 s (16 atoms, 77 k-points, 5 steps) to 60 s (48 atoms, 33 k-points, 6 steps) on 16 vCPUs, summing to 1.8 min.", "r²SCAN relaxation in a fixed cell (8 atoms, 121 k-points, cell with vacuum, 4 steps): 15 s on 4 vCPUs (AMD EPYC).", "r²SCAN single point, 4 runs: from 17 s (16 atoms, 170 k-points, cell with vacuum) to 1.8 min (48 atoms, 68 k-points, cell with vacuum) on 16 vCPUs, summing to 2.9 min.", "r²SCAN single point (8 atoms, 2,244 k-points): 5 s on one H100 GPU.", "r²SCAN single point, 3 runs (8 atoms): from 15 s (289 k-points, cell with vacuum) to 55 s (1,955 k-points) on 4 vCPUs, summing to 86 s.", "Together these used 2.4 vCPU-hours and 5 s of an H100.", "These runs were for 4 cuts of its faces together."]}}